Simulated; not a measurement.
{"material": "amorphous SiO₂/largely crystalline HfO₂ with an oxide layer of 75% Th and 25% B", "family": "dipole layers between amorphous silica and largely crystalline hafnia", "design": {"dopant": "B", "codopant": "Th", "share": 75}, "added_cations_1e14_per_cm2": {"B": 1.81, "Th": 5.44}, "method": "Learned potentials made this structure. NEP89 quenched the two films, and PET-MAD relaxed them, and then, with every mass set to 25 u, melted the middle of the stack at 5000 K, held it at 3200 K for 4.5 ps, cooled it to 1400 K in 9 ps and then to 100 K, and relaxed it. r²SCAN at 500 eV (PAW, Γ point, dipole correction) then relaxed it for up to 12 steps, towards 0.12 eV/Å. Atoms tagged 0 stayed where the potentials put them, and those tagged 2 moved as one body. The undoped stacks' and crystalline oxides' values were calculated beforehand in the DFT code, with the same PAW files. A threshold shift is the vacuum step of a blank, which is the same stack with a layer of HfO₂, less this stack's.", "check_against_measurements": "This method missed its check: for six elements, differences between mean shifts were 0.32 V off, where 0.25 was allowed and predicting no change gives 0.44. That supports a large change's direction, and not its size. The other quantities are unchecked. No measured shift was compared for B. No measured shift was compared for Th.", "limits": "There is no silicon channel, gate metal or fixed charge, and the layer was put at the interface by hand. The potentials have no explicit long-range electrostatics. PET-MAD's energies favour large dipoles more than r²SCAN's do, so it probably exaggerates differences between layers. The slab's free faces can set its gap. The melt's height is fixed by an assumed volume for each oxide, which the added thickness mostly repeats.", "note": "This is one small glass. Its step scatters from glass to glass by 0.6 to 1.2 V, depending on the layer, so only the mean of many is a prediction. A state's shares are as the DFT code divides it among the atoms, and another division would give other shares.", "zero_of_the_shifts": "The blank only adds HfO₂ to HfO₂, which should shift nothing, yet its vacuum step lies 0.26 ± 0.05 V from that of the stack with no layer, for an unknown cause. So the zero of these shifts is unsure by about that much, and those from the blank were mostly more negative than the measured ones.", "threshold_shift_of_all_cells_V": {"mean": -0.376, "standard_error": 0.064, "cells": 128, "mean_from_the_stack_with_no_layer": -0.111}, "r2SCAN": {"vacuum_step_hafnia_less_silica_eV": -0.556, "slab_gap_eV": 4.296, "highest_filled_state_shares": {"O": 0.92, "Si": 0.0, "Hf": 0.03, "Th": 0.05, "B": 0.0}, "lowest_empty_state_shares": {"O": 0.49, "Si": 0.09, "Hf": 0.02, "Th": 0.39, "B": 0.0}, "threshold_shift_V": -0.442, "largest_force_left_eV_per_angstrom": 0.086, "dopants": {"B": {"effective_coordination_number": 2.96, "oxygen_bond_angstrom": 1.374, "share_of_its_oxygens_on_Si": 0.17, "share_of_its_oxygens_on_Hf": 0.33}, "Th": {"effective_coordination_number": 5.55, "oxygen_bond_angstrom": 2.323, "share_of_its_oxygens_on_Si": 0.31, "share_of_its_oxygens_on_Hf": 0.5}}, "Si_O_Si_bridges": 43, "oxygens_on_one_Si": 10, "O_O_bonds": 0}, "structure_from_the_learned_potentials": {"cell_angstrom": [10.5, 10.5, 29.0], "elements": "O O Si Si Si Si O Si O O O Si O O O O O O O O Si Si Si Si O O O O O O O Si O O O O O O Si O Si O O O Si Si Si Si O O Si Si Si O O O Si O O O O O O Si Si Si O O O O O O Hf O O O Hf O Hf O O Hf Hf O Hf O O O O Hf O Hf Hf O O O O O O O O O O O O O O O O Hf O O Hf Hf O Hf O O O O Hf Hf Hf O Hf Hf Hf Hf O O O O O O Hf O O O O Hf Hf O O Hf O O O O O Th Th Th Th O O O O O B O B O O O Th O Th", "tags": "01000011111001110101001001000010001001101101101111101111101100010011000011211122222122212221112211222121211111121222211212121221121122211211212111111111111111111111111", "positions_angstrom": [[1.488, 1.186, 6.806], [3.937, 1.4, 9.98], [5.208, 3.607, 6.15], [2.001, 6.512, 8.371], [0.108, 1.765, 7.5], [2.524, 10.424, 6.58], [0.259, 0.854, 11.675], [1.064, 10.196, 12.493], [3.252, 2.73, 12.484], [7.041, 3.269, 17.944], [5.235, 5.082, 16.298], [10.142, 4.735, 7.8], [2.964, 9.984, 8.099], [6.95, 8.913, 10.898], [4.471, 9.622, 10.267], [0.618, 8.736, 11.895], [0.076, 7.246, 5.006], [9.29, 7.553, 13.451], [6.92, 10.474, 6.019], [7.523, 6.054, 14.741], [5.449, 0.636, 6.352], [6.545, 5.991, 6.292], [3.6, 6.147, 10.724], [3.738, 6.014, 6.015], [5.057, 3.62, 7.766], [6.718, 3.727, 9.626], [7.717, 6.801, 5.536], [5.443, 2.107, 5.673], [2.614, 6.814, 5.182], [1.752, 9.341, 5.648], [2.49, 6.954, 9.843], [5.653, 4.68, 8.83], [9.348, 0.839, 6.991], [1.266, 7.563, 7.375], [8.516, 7.206, 9.617], [9.539, 5.99, 6.98], [3.376, 6.123, 7.6], [5.039, 9.458, 13.517], [9.04, 5.859, 10.378], [9.103, 8.836, 6.121], [5.423, 8.359, 10.536], [0.103, 1.688, 9.119], [10.342, 3.314, 7.02], [2.69, 10.328, 12.47], [7.515, 3.545, 11.024], [9.23, 7.217, 5.936], [2.072, 3.762, 12.099], [8.275, 7.52, 14.74], [4.588, 5.241, 9.854], [9.299, 4.734, 9.211], [10.409, 2.103, 10.687], [4.172, 0.146, 8.978], [1.316, 5.332, 14.411], [7.99, 5.101, 11.388], [10.29, 6.326, 11.295], [1.33, 6.736, 13.461], [0.098, 7.343, 12.544], [7.96, 9.428, 8.216], [1.044, 3.241, 10.951], [5.925, 7.904, 9.048], [6.523, 4.466, 5.724], [3.907, 4.44, 5.587], [3.986, 0.092, 5.833], [7.471, 8.401, 9.361], [1.427, 7.761, 5.758], [8.323, 10.082, 6.789], [4.606, 7.256, 11.423], [2.878, 5.158, 11.743], [5.176, 6.732, 5.825], [1.083, 5.178, 8.411], [6.45, 5.825, 7.942], [5.37, 0.556, 7.972], [7.344, 2.226, 19.817], [1.791, 3.146, 19.974], [7.408, 4.49, 22.171], [5.591, 3.304, 20.061], [5.546, 10.148, 18.62], [9.14, 5.624, 20.412], [7.409, 8.271, 23.55], [0.413, 7.024, 21.969], [3.908, 4.496, 22.181], [5.659, 5.606, 22.454], [3.906, 8.274, 23.556], [1.096, 1.194, 18.126], [5.659, 0.362, 22.463], [0.408, 4.495, 22.18], [9.158, 1.725, 23.943], [4.313, 6.365, 17.946], [2.157, 1.73, 23.95], [3.908, 3.026, 23.574], [5.658, 1.727, 23.941], [0.402, 1.619, 19.889], [7.678, 6.931, 19.752], [6.745, 0.482, 13.897], [2.158, 9.422, 23.987], [2.158, 4.174, 23.994], [2.131, 0.463, 20.351], [3.86, 0.9, 18.448], [9.155, 4.17, 23.992], [0.411, 9.749, 22.171], [3.901, 1.776, 21.987], [9.319, 7.801, 18.946], [2.157, 6.979, 23.934], [0.144, 5.418, 18.034], [7.407, 1.772, 21.985], [9.466, 3.072, 19.727], [7.363, 0.799, 18.45], [5.586, 6.035, 20.177], [0.041, 5.263, 15.359], [3.736, 2.262, 19.846], [4.91, 2.785, 14.975], [3.896, 7.025, 21.97], [8.808, 9.705, 18.449], [0.41, 8.272, 23.555], [5.66, 9.418, 23.982], [2.158, 0.368, 22.468], [7.408, 9.745, 22.164], [2.158, 5.705, 20.344], [5.705, 0.802, 20.345], [3.906, 9.749, 22.171], [5.638, 4.679, 18.503], [0.408, 3.025, 23.575], [2.3, 9.896, 18.453], [9.159, 6.975, 23.922], [3.427, 3.45, 16.119], [9.158, 5.606, 22.454], [2.158, 5.612, 22.459], [3.577, 7.048, 19.737], [4.072, 8.942, 19.313], [5.661, 4.172, 23.993], [7.33, 5.832, 18.148], [5.669, 10.34, 16.675], [5.656, 6.978, 23.921], [0.41, 1.777, 21.988], [7.408, 3.023, 23.571], [1.953, 2.347, 15.688], [9.264, 0.352, 20.165], [9.157, 9.415, 23.98], [1.936, 7.829, 18.753], [0.33, 7.397, 17.383], [9.16, 0.362, 22.464], [0.291, 9.454, 17.748], [7.406, 7.018, 21.967], [0.388, 4.738, 19.843], [7.162, 8.668, 14.465], [6.43, 3.109, 12.16], [8.744, 10.365, 16.532], [9.351, 2.497, 16.396], [0.812, 10.098, 14.092], [5.978, 4.542, 14.006], [4.557, 1.045, 12.135], [0.379, 0.842, 16.003], [3.012, 8.698, 14.775], [2.618, 10.022, 16.453], [2.776, 5.067, 15.1], [9.099, 7.501, 16.153], [1.624, 7.542, 15.938], [3.884, 3.562, 18.127], [6.341, 9.674, 13.976], [7.492, 3.479, 14.929], [4.656, 6.337, 16.588], [8.856, 2.586, 10.954], [1.114, 4.125, 13.332], [6.999, 8.752, 19.078], [8.772, 4.647, 16.511], [4.54, 7.316, 15.703], [7.108, 1.39, 16.044]]}, "structure_after_r2SCAN": {"cell_angstrom": [10.5, 10.5, 29.0], "elements": "O O Si Si Si Si O Si O O O Si O O O O O O O O Si Si Si Si O O O O O O O Si O O O O O O Si O Si O O O Si Si Si Si O O Si Si Si O O O Si O O O O O O Si Si Si O O O O O O Hf O O O Hf O Hf O O Hf Hf O Hf O O O O Hf O Hf Hf O O O O O O O O O O O O O O O O Hf O O Hf Hf O Hf O O O O Hf Hf Hf O Hf Hf Hf Hf O O O O O O Hf O O O O Hf Hf O O Hf O O O O O Th Th Th Th O O O O O B O B O O O Th O Th", "tags": "01000011111001110101001001000010001001101101101111101111101100010011000011211122222122212221112211222121211111121222211212121221121122211211212111111111111111111111111", "positions_angstrom": [[1.488, 1.186, 6.806], [3.888, 1.448, 9.893], [5.208, 3.607, 6.15], [2.001, 6.512, 8.371], [0.108, 1.765, 7.5], [2.524, 10.424, 6.58], [0.154, 1.058, 11.647], [0.918, 10.335, 12.368], [2.985, 2.831, 12.444], [6.708, 3.7, 17.686], [4.939, 5.378, 16.088], [10.142, 4.735, 7.8], [2.964, 9.984, 8.099], [6.963, 8.917, 10.878], [4.462, 9.675, 10.292], [0.472, 8.93, 11.648], [0.076, 7.246, 5.006], [9.112, 7.752, 13.146], [6.92, 10.474, 6.019], [7.249, 6.415, 14.47], [5.449, 0.636, 6.352], [6.545, 5.991, 6.292], [3.607, 6.196, 10.696], [3.738, 6.014, 6.015], [5.057, 3.62, 7.766], [6.726, 3.737, 9.587], [7.717, 6.801, 5.536], [5.443, 2.107, 5.673], [2.614, 6.814, 5.182], [1.752, 9.341, 5.648], [2.51, 7.007, 9.816], [5.653, 4.68, 8.83], [9.348, 0.839, 6.991], [1.266, 7.563, 7.375], [8.453, 7.199, 9.496], [9.539, 5.99, 6.98], [3.376, 6.123, 7.6], [4.907, 9.619, 13.228], [8.998, 5.899, 10.301], [9.103, 8.836, 6.121], [5.417, 8.42, 10.555], [0.03, 1.729, 9.109], [10.342, 3.314, 7.02], [2.537, 10.452, 12.403], [7.436, 3.648, 11.034], [9.23, 7.217, 5.936], [1.905, 3.925, 12.016], [8.099, 7.811, 14.434], [4.587, 5.244, 9.863], [9.278, 4.736, 9.186], [10.313, 2.263, 10.632], [4.172, 0.146, 8.978], [1.083, 5.595, 14.23], [7.93, 5.207, 11.329], [10.262, 6.439, 11.142], [1.191, 6.996, 13.293], [-0.023, 7.544, 12.33], [7.96, 9.428, 8.216], [0.93, 3.431, 10.81], [5.861, 7.957, 9.038], [6.523, 4.466, 5.724], [3.907, 4.44, 5.587], [3.986, 0.092, 5.833], [7.426, 8.41, 9.332], [1.427, 7.761, 5.758], [8.323, 10.082, 6.789], [4.633, 7.271, 11.413], [2.861, 5.259, 11.742], [5.176, 6.732, 5.825], [1.083, 5.178, 8.411], [6.45, 5.825, 7.942], [5.37, 0.556, 7.972], [7.0, 2.656, 19.513], [1.421, 3.634, 19.678], [7.028, 5.025, 21.876], [5.266, 3.768, 19.812], [5.174, 10.6, 18.308], [8.78, 6.131, 20.126], [7.029, 8.806, 23.255], [0.034, 7.56, 21.674], [3.529, 5.031, 21.886], [5.279, 6.142, 22.16], [3.527, 8.809, 23.261], [0.708, 1.641, 17.84], [5.279, 0.898, 22.168], [0.029, 5.03, 21.886], [8.778, 2.26, 23.648], [3.982, 6.804, 17.624], [1.778, 2.265, 23.656], [3.528, 3.561, 23.279], [5.279, 2.262, 23.646], [0.033, 2.141, 19.586], [7.308, 7.408, 19.448], [6.457, 0.788, 13.613], [1.779, 9.957, 23.692], [1.778, 4.71, 23.699], [1.771, 0.982, 20.066], [3.496, 1.379, 18.142], [8.775, 4.706, 23.697], [0.031, 10.284, 21.876], [3.521, 2.312, 21.693], [8.945, 8.273, 18.652], [1.777, 7.515, 23.639], [-0.204, 5.888, 17.77], [7.027, 2.308, 21.69], [9.104, 3.583, 19.383], [6.971, 1.236, 18.118], [5.218, 6.519, 19.895], [-0.235, 5.549, 15.104], [3.388, 2.723, 19.568], [4.665, 3.066, 14.773], [3.517, 7.56, 21.675], [8.447, 10.169, 18.18], [0.03, 8.807, 23.26], [5.281, 9.953, 23.687], [1.779, 0.903, 22.173], [7.029, 10.28, 21.869], [1.794, 6.205, 20.055], [5.323, 1.27, 20.037], [3.527, 10.284, 21.876], [5.312, 5.115, 18.259], [0.028, 3.56, 23.28], [1.93, 10.364, 18.227], [8.78, 7.51, 23.628], [3.156, 3.682, 15.919], [8.779, 6.141, 22.16], [1.778, 6.147, 22.164], [3.243, 7.505, 19.435], [3.723, 9.399, 19.028], [5.282, 4.707, 23.698], [6.99, 6.268, 17.878], [5.263, 10.748, 16.346], [5.277, 7.513, 23.626], [0.03, 2.312, 21.693], [7.028, 3.558, 23.276], [1.679, 2.633, 15.406], [8.847, 0.903, 19.872], [8.777, 9.951, 23.686], [1.581, 8.312, 18.529], [0.04, 7.846, 17.142], [8.78, 0.897, 22.169], [-0.064, 9.901, 17.484], [7.027, 7.554, 21.672], [0.033, 5.237, 19.585], [7.087, 9.036, 14.155], [6.263, 3.303, 12.094], [8.389, 10.739, 16.244], [9.036, 2.844, 16.121], [0.564, 10.208, 13.94], [5.655, 4.923, 13.812], [4.427, 1.245, 12.082], [0.048, 1.187, 15.724], [2.788, 9.034, 14.65], [2.252, 10.408, 16.247], [2.528, 5.298, 14.926], [8.898, 7.834, 15.843], [1.43, 7.808, 15.781], [3.528, 4.019, 17.914], [6.172, 9.936, 13.694], [7.167, 3.891, 14.76], [4.363, 6.648, 16.293], [8.764, 2.688, 10.97], [0.869, 4.394, 13.14], [6.632, 9.218, 18.772], [8.491, 5.008, 16.313], [4.336, 7.535, 15.304], [6.78, 1.786, 15.75]]}, "run_times": ["melt and quench of 2 cells with the learned potential PET-MAD, 64 runs (167 atoms): 2,367 to 5,486 s each on 4 vCPUs (AMD EPYC, Intel Xeon).", "r²SCAN relaxation, 128 runs (167 atoms): 151 to 1,305 s each on 16 vCPUs (AMD EPYC, Intel Xeon).", "HSE06 single point, 4 runs (167 atoms): 779 to 1,494 s each on 16 vCPUs (AMD EPYC, Intel Xeon)."]}